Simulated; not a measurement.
{"formula": "Ni4AuIn", "space_group": "F-43m", "property": "orbital make-up of the electronic states", "method": {"name": "r²SCAN, with Löwdin's projections of the states", "program": "our DFT code", "known_error": "In our tests on 61 crystals, our DFT code and VASP agreed within 0.05 eV on a centre and 1 point on a share nine times in ten, but another choice of orbitals often changes a share by 10 to 60% of itself, and typically moves a centre by 0.1 eV, or by 0.3 for an early metal's d and 0.7 for a metal's p."}, "notes": ["Our DFT code projects the states on free atoms' orbitals, made orthogonal by Löwdin's method, and our own script averages over energy, so counts and shares are approximate.", "A shell's centre is the mean energy of the middle 80% of its filled states, over all its element's atoms, and its marks are the means around their 10% and 90% points. Its count includes its share of the bonds, so a formally empty shell has one too.", "Energies are from the Fermi level, and states are counted down to −12 eV, or −17 for In 5s and In 5p. A shell may have gaps between its marks, so its centre is a mean and needn't be a level. Weight in a distant band can pull a mark far out, and the centre too.", "Densities of states are of both spins, and are converged to about 5%, except beside narrow peaks and in dips. Those at the Fermi level are averaged over about 0.1 eV, so beside a steep edge they take in its tail.", "The rest of the states lies in shells that aren't named, such as most elements' outer s, or in no orbital, as between the atoms. Most metals' empty p shells aren't projected on, so their neighbours' counts and shares take in part of that weight.", "These states are calculated without spin–orbit coupling, which would split Au 5d and In 5p."], "caution": "The crystal's structure or ground state is in some doubt; see the notes after the results.", "values": {"filled_shells": {"Ni 3d": {"electrons_per_atom": 8.9, "centre_eV": -1.77, "lower_mark_eV": -3.7, "upper_mark_eV": -0.5}, "Au 5d": {"electrons_per_atom": 9.6, "centre_eV": -5.05, "lower_mark_eV": -6.1, "upper_mark_eV": -2.4}, "In 5s": {"electrons_per_atom": 1.2, "centre_eV": -7.13, "lower_mark_eV": -9.2, "upper_mark_eV": -3.1}, "In 5p": {"electrons_per_atom": 2.5, "centre_eV": -4.4, "lower_mark_eV": -7.2, "upper_mark_eV": -1.7}}, "states_at_the_fermi_level_per_eV_per_atom": 0.77, "mean_states_per_eV_per_atom_in_ranges_from_the_fermi_level": {"−1.5 to 0 eV": 2.06, "−0.3 to 0 eV": 0.95, "0 to 0.3 eV": 0.7, "0 to 1.5 eV": 0.53}, "shares_at_the_fermi_level_percent": {"Ni 3d": 79, "In 5p": 4, "In 5s": 3, "Au 5d": 2, "the rest": 12}, "states_at_the_fermi_level_per_eV_per_atom_of_its_element": {"Ni 3d": 0.92, "Au 5d": 0.1, "In 5s": 0.12, "In 5p": 0.19}}, "structure": {"cell": {"a": 6.797}, "sites": [["Ni", "16e", 0.6252, 0.6252, 0.6252], ["Au", "4a", 0, 0, 0], ["In", "4c", 0.25, 0.25, 0.25]], "relaxed_in": "r²SCAN", "starting_structure": "a calculated one from the Alexandria database"}, "ground_state": {"method": "r²SCAN", "program": "our DFT code", "energy_above_hull_meV_per_atom": 112, "magnetic_order": "ferromagnetic"}, "notes_on_the_results": {"notes": ["Within 1.5 eV of the Fermi level the density of states, per eV and atom and averaged over about 0.1 eV, is highest (3.33) at −0.95 eV. It stays above half of that from −1.48 to −0.38 eV. Within 1.5 eV of the Fermi level it is lowest (0.33) at +1.10 eV.", "The remaining notes are on the crystal's structure and ground state.", "DFT often gives a metal weak moments that the real one lacks, so this one's may not be real."]}, "run_times": {"this_property": ["Our DFT code, r²SCAN single point with density of states (6 atoms, 9×9×9 k-mesh, 17×17×17 k-mesh for the density of states, spin-polarised): 74 s on 4 vCPUs (AMD EPYC).", "Our DFT code, r²SCAN single point with density of states (6 atoms, 14×14×14 k-mesh, 17×17×17 k-mesh for the density of states, spin-polarised): 45 s on 16 vCPUs (AMD EPYC).", "Together these used 17 vCPU-minutes."]}}